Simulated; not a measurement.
{"formula": "C11H14ClNO", "space_group": "P-1", "property": "band gap", "method": {"name": "HSE06, without phonons or spin–orbit coupling, but for the values that name the coupling", "program": "dft", "known_error": "In our tests on crystals of molecules or rare-gas atoms, HSE06's gap was 2 to 4.6 eV narrower than our G₀W₀'s and 3.8 narrower than one measured band gap, though 0.3 above one edge of absorption."}, "notes": ["HSE06's band edges were sought on its k-mesh, at points where the ground state's bands lie at or near their edges, and where its own levels pointed to a narrower gap. So a place that symmetry doesn't fix is usually taken from those bands, and is only rough.", "Coordinates of k are in the reciprocal axes of the conventional cell."], "values": {"band_gap_eV": 4.55, "gap_type": "indirect", "valence_top_at": "zone-boundary point k = (0, 0.5, −0.5)", "conduction_bottom_at": "zone-boundary point k = (0.5, 0, 0)", "least_direct_gap_eV": 4.72, "least_direct_gap_at": "near k = (0.5, 0.33, 0.33)", "band_gap_with_spin_orbit_eV": 4.55}, "structure": {"cell": {"a": 5.139, "b": 7.641, "c": 13.125, "alpha": 90.07, "beta": 85.11, "gamma": 77.01}, "sites": [["C", "2i", 0.0128, 0.3815, 0.2464], ["C", "2i", 0.0234, 0.1181, 0.7152], ["C", "2i", 0.1131, 0.2609, 0.4411], ["C", "2i", 0.1376, 0.6347, 0.5771], ["C", "2i", 0.177, 0.8831, 0.104], ["C", "2i", 0.1882, 0.5722, 0.6744], ["C", "2i", 0.1825, 0.2006, 0.5454], ["C", "2i", 0.2257, 0.8181, 0.2119], ["C", "2i", 0.2641, 0.2772, 0.2626], ["C", "2i", 0.3129, 0.2186, 0.3605], ["C", "2i", 0.4073, 0.8011, 0.0256], ["H", "2i", -0.007, 0.849, 0.0821], ["H", "2i", 0.088, 0.9712, 0.7179], ["H", "2i", 0.1408, 0.0301, 0.1035], ["H", "2i", 0.2021, 0.8247, 0.4141], ["H", "2i", 0.1875, 0.1739, 0.7386], ["H", "2i", 0.2942, 0.5987, 0.5151], ["H", "2i", 0.283, 0.671, 0.2113], ["H", "2i", 0.3801, 0.4871, 0.6881], ["H", "2i", 0.3684, 0.8528, 0.9495], ["H", "2i", 0.3929, 0.8664, 0.2393], ["H", "2i", 0.4181, 0.244, 0.1996], ["H", "2i", 0.4045, 0.169, 0.9551], ["H", "2i", 0.436, 0.6551, 0.0216], ["H", "2i", 0.5059, 0.137, 0.3758], ["O", "2i", 0.4152, 0.1809, 0.5695], ["N", "2i", 0.0194, 0.8272, 0.3892], ["Cl", "2i", 0.0532, 0.5444, 0.8758]], "relaxed_in": "r²SCAN+rVV10", "starting_structure": "a measured one from the Crystallography Open Database"}, "ground_state": {"method": "r²SCAN+rVV10", "program": "dft", "energy_above_hull_meV_per_atom": 166, "band_gap_eV": 3.74, "magnetic_order": "none"}, "notes_on_the_results": {"notes": ["Spin–orbit coupling doesn't change the gap in r²SCAN on this structure, and so is taken not to change HSE06's.", "The remaining notes are on the crystal's structure and ground state.", "Its volume ends 5% smaller than in the measured structure from which it began. The calculation leaves out thermal and zero-point expansion."]}, "run_times": {"this_property": ["HSE06 single point with band energies (56 atoms, 12 k-points, bands at 8 k-points): 17 s on 16 vCPUs (AMD EPYC).", "r²SCAN single point, 2 runs (56 atoms): 4 s (24 k-points) and 9 s (80 k-points) on 16 vCPUs (AMD EPYC).", "r²SCAN single point with band energies, 3 runs (56 atoms, 24 k-points): from 6 s to 26 s (both of those: bands at 30 k-points) on 16 vCPUs, summing to 43 s.", "r²SCAN+SOC single point with band energies (56 atoms, 24 k-points, with a search for the band edges over many further k-points): 12 s on 16 vCPUs (AMD EPYC).", "Together these used 23 vCPU-minutes.", "Of these, the runs added for a study of the band edges with spin–orbit coupling (methods run: r²SCAN, r²SCAN+SOC) used 18 vCPU-minutes.", "A calculation may also rest on runs that weren't added for it."]}}